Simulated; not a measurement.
{"formula": "AsN", "space_group": "C2/m", "property": "relaxed structure and formation energy", "method": {"name": "r²SCAN+rVV10", "program": "dft", "known_error": "On layered crystals in our tests, it missed measured formation enthalpies by 0.08 eV per atom and volumes by 1.9% on average. Its competing phases and elements may have used any of our builds. Put on one zero, their energies agreed within 0.13 meV per atom in nine of ten, but about one magnetic run in fifty ended in another state."}, "notes": ["The hull is built from a list of measured and predicted phases of these elements, in the same method. Most of those were relaxed by a learned potential and then loosely by DFT, which in a few left the potential's cell as it was.", "The formation energy is relative to grey As and N₂ molecules.", "Our list of phases has no other structure of this formula, so none was compared.", "The gap in r²SCAN+rVV10 is typically 20 to 30% too narrow, by our tests."], "structure": {"cell": {"a": 6.192, "b": 3.566, "c": 8.64, "beta": 98.53}, "sites": [["As", "4i", 0.15, 0, 0.4199], ["N", "4i", 0.4529, 0, 0.0488]], "relaxed_in": "r²SCAN+rVV10", "before_relaxation": {"source": "a calculated one from the Alexandria database", "space_group": "C2/m", "cell": {"a": 6.281, "b": 3.622, "c": 10.012, "beta": 96.1}, "sites": [["As", "4i", 0.1547, 0, 0.43], ["N", "4i", 0.463, 0, 0.0481]]}}, "values": {"formation_energy_eV_per_atom": 0.001, "energy_above_hull_meV_per_atom": 24, "cohesive_energy_eV_per_atom": 3.93, "band_gap_eV": 1.91, "gap_is_direct": false, "least_direct_gap_eV": 2.36, "density_g_per_cm3": 3.13, "volume_Å3_per_atom": 23.58, "magnetic_order": "none", "dimensions_of_bonding": 2, "is_polar": false, "nearest_neighbours_Å": {"N–N": 1.09, "As–As": 2.47}, "neighbours": {"As": "3 As (2 at 2.47 and 1 at 2.48 Å)", "N": "1 N at 1.09 Å"}, "lowest_mixture_of_other_formulas": [{"formula": "N2", "space_group": "P4_2/mnm", "share_of_atoms": 0.5, "formation_energy_eV_per_atom": -0.047, "structure_is_from": "the Materials Project"}, {"formula": "As", "share_of_atoms": 0.5}], "energy_above_that_mixture_meV_per_atom": 24}, "notes_on_the_results": {"notes": ["DFT reaches this structure both by itself and after a learned potential has taken the relaxation's first steps. No distortion of lower symmetry was looked for, except any that an order of spins or orbitals brings, so the crystal may be unstable against one.", "The strongest bonds, judged by their lengths, form layers and separate N₂ groups, and the shortest contact between those is N–N at 3.09 Å. That joins two of one kind of part, and not parts of different kinds.", "No moments survive from a start with parallel spins.", "The band gap is indirect, from the zone-boundary point k = (0, 0, 0.5) to a point near k = (0.32, 0.32, −0.32). The least direct gap lies at a point near k = (0.26, 0.27, −0.13). Here k is in the reciprocal axes of the conventional cell."]}, "run_times": {"relaxation_and_ground_state": ["The learned potential PET-MAD, first guess at the structure, which DFT may not use (4 atoms): 15 s on 4 vCPUs (AMD EPYC).", "r²SCAN+rVV10 single point, 2 runs (4 atoms, 80 k-points, spin-polarised): 7 to 13 s each on 4 vCPUs (AMD EPYC).", "r²SCAN+rVV10 relaxation, 5 runs (4 atoms): from 7 s (72 k-points, 2 steps) to 21 s (80 k-points, 14 steps) on 4 vCPUs (AMD EPYC), summing to 59 s.", "r²SCAN+rVV10 relaxation (4 atoms, 432 k-points, 9 steps): 11 s on 16 vCPUs (AMD EPYC).", "r²SCAN+rVV10 single point with band energies, 3 runs (4 atoms, 98 k-points): from 5 s (bands at 41 k-points) to 9 s (bands at 165 k-points) on 4 vCPUs (AMD EPYC), summing to 20 s.", "Together these used 11 vCPU-minutes."]}}